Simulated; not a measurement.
{"formula": "Ba2AgGa3Al4", "space_group": "P-4m2", "property": "optical response and colour of a metal", "method": {"name": "r²SCAN", "program": "dft", "known_error": "In our tests on 21 metals, its reflectance near 633 nm missed the measured one by 4 percentage points in the median, but by 19 to 28 in copper, TiN and AuAl₂, and in an earlier test by 38 in VN."}, "notes": ["The spectrum is that of independent particles, without local fields or spin–orbit coupling. The free electrons' damping isn't calculated, but taken as 0.1 eV. The transitions between bands are smeared by 0.1 eV, and their lifetimes, which would smooth peaks and dips, are left out.", "A reflectance is a flat surface's at normal incidence, and the colour is that of its mirror reflection in daylight. They and ε are means over polarisations. The film is free-standing and has that mean ε, and the sunlight is AM1.5G. The sphere is far smaller than the wavelength, and a value for a range is a mean over photon energy.", "The lowest plasmon is taken as the first energy at which ε₁ rises through zero with an ε₂ under 2, or under 5 if that zero is sharp. The strongest peak of energy loss can lie far higher. Over 8 eV ε₁ often grazes zero, so the plasmon can be many eV wide, and another zero could have counted. Its energy hasn't been tested against measurement."], "structure": {"cell": {"a": 4.531, "c": 11.118}, "sites": [["Ba", "2g", 0, 0.5, 0.2521], ["Ag", "1a", 0, 0, 0], ["Ga", "1b", 0.5, 0.5, 0], ["Ga", "2g", 0, 0.5, 0.6317], ["Al", "1c", 0.5, 0.5, 0.5], ["Al", "1d", 0, 0, 0.5], ["Al", "2g", 0, 0.5, 0.8745]], "relaxed_in": "r²SCAN", "starting_structure": "a calculated one from the Alexandria database"}, "values": {"unscreened_plasma_energy_of_free_electrons_eV": 3.67, "least_unscreened_plasma_energy_over_polarisations_eV": 2.32, "polarisation_of_plasmon_and_onset": "across c", "lowest_plasmon_eV": 11.84, "interband_onset_eV": null, "reflectance_percent": {"450 nm": 58, "550 nm": 58, "633 nm": 57, "650 nm": 57}, "permittivity_at_633_nm": {"ε1": 2.7, "ε2": 28}, "interband_ε2": {"0.5 eV": 49, "0.75 eV": 35, "1 eV": 25, "1.25 eV": 21, "1.5 eV": 22, "2 eV": 27, "3 eV": 18, "5 eV": 5.2}, "colour_CIELAB": {"L*": 81, "a*": 0, "b*": -1, "C*": 1}, "sunlight_absorbed_by_an_opaque_piece_percent": 41, "daylight_through_a_10_nm_film_percent": 17, "width_of_hyperbolic_range_eV": 0.0, "absorption_of_a_small_sphere_in_water_um2_per_um3": {"400 to 700 nm": 12, "700 to 1350 nm": 5.5}, "mean_interband_ε2_from_800_to_2500_nm": 29}, "ground_state": {"method": "r²SCAN", "program": "dft", "energy_above_hull_meV_per_atom": 30, "magnetic_order": "none"}, "notes_on_the_results": {"notes": ["The free electrons' plasma energy is 3.67 eV (4.2 across c and 2.3 along c). The plasmon is given for light polarised across c, where the crystal conducts best. That polarisation's ε₁ first rises through zero at 1.22 eV, but with an ε₂ of 16 that is too damped to count as a plasmon. The lowest zero that is sharp, or has little loss, is the plasmon at 11.84 eV.", "Up to 8 eV, the mean ε₂ of the transitions between bands has a local peak of 28 at 2.0 eV. For light polarised across c, the ε₂ of the transitions between bands is already over 1 at 0.3 eV, the lowest energy that is looked at, so no onset is given. A clear window, in which it stays under 1 just above the plasmon, is looked for only where the plasmon lies under 5 eV.", "At 633 nm, depending on the polarisation, it reflects 59% across c and 55% along c, a contrast of 4 points.", "The absorption of a small sphere of it in water has no strong, clear peak between 0.5 and 5 eV, but rises to 99 μm² per μm³ by 5 eV. The sphere's plasmon needs ε₁ near −3.5 and a small ε₂.", "From 0.31 eV to 1.21 eV, ε₁ is negative for one polarisation and positive for another, and that is the widest of several such stretches. But to count as hyperbolic it has to be larger in size than ε₂ in both, and no such range is 0.05 eV wide. Within that stretch it comes nearest at 0.84 eV, where ε is −22 + 29i across c and 9.7 + 40i along c."]}, "run_times": {"this_property": ["r²SCAN single point with independent-particle optics (10 atoms, 256 k-points, 128-point k-mesh for the optics, 121 bands, k·p interpolation between the k-points): 80 s on 4 vCPUs (AMD EPYC)."]}}